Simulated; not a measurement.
{"formula": "Cu4Zn3", "space_group": "R-3", "property": "plasma frequency and Fermi velocity", "method": {"name": "r²SCAN", "program": "The DFT code and BoltzTraP2 26.3.1", "known_error": "In our tests on 28 metals, its plasma frequencies missed the measured ones by 13% in the median and were mostly too high, most of all in the magnets Fe and FeSn, at 1.7 and 2.6 times the measured."}, "notes": ["BoltzTraP2 interpolated the bands from 14692 irreducible k-points. The sums over the Fermi surface are at 300 K, without spin–orbit coupling. The plasma frequency is Drude's, unscreened. All electrons are taken to have one mean free path λ, which isn't calculated. Correlations that make electrons heavier are left out."], "structure": {"cell": {"a": 10.878, "c": 5.038}, "sites": [["Cu", "3a", 0, 0, 0], ["Cu", "3b", 0, 0, 0.5], ["Cu", "18f", 0.047, 0.2373, 0.1651], ["Zn", "18f", 0.0468, 0.2364, 0.6678]], "relaxed_in": "r²SCAN", "starting_structure": "a calculated one from the Alexandria database"}, "values": {"plasma_frequency_eV": 8.93, "rms_fermi_velocity_1e5_m_per_s": 12.2, "resistivity_times_mean_free_path_1e-16_ohm_m2": 7.75, "lowest_plasma_frequency_eV": 8.87, "highest_plasma_frequency_eV": 8.95, "resistivity_times_mean_free_path_along_best_axis_1e-16_ohm_m2": 7.7, "resistivity_times_mean_free_path_along_worst_axis_1e-16_ohm_m2": 7.85}, "ground_state": {"method": "r²SCAN", "program": "dft", "energy_above_hull_meV_per_atom": 9, "magnetic_order": "none"}, "notes_on_the_results": {"notes": ["The plasma frequency is 8.95 eV in the ab plane and 8.87 along c, with a root mean square of 8.93. On their own k-mesh, these sums have 0.25 states per eV and atom at the Fermi level.", "The resistivity times λ is 7.70 × 10⁻¹⁶ Ω m² in the ab plane and 7.85 along c, with a harmonic mean of 7.75."]}, "run_times": {"this_property": ["r²SCAN single point with band energies, 35 runs (14 atoms, 320 k-points): from 21 s (bands at 239 k-points) to 56 s (bands at 816 k-points) on 16 vCPUs, summing to 23 min.", "BoltzTraP2, band interpolation and Boltzmann transport, 4 runs (14 atoms, 7 bands): from 10 s (623 irreducible k-points) to 24 s (1,850 irreducible k-points) on 4 vCPUs (AMD EPYC), summing to 59 s.", "BoltzTraP2, band interpolation and Boltzmann transport, 2 runs (14 atoms, 7 bands): 73 s (4,892 irreducible k-points) and 20 min (14,692 irreducible k-points) on 32 vCPUs (AMD EPYC).", "Together these used 17 vCPU-hours."]}}